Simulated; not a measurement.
{"formula": "Nd3CoGaS7", "space_group": "P6_3", "property": "band gap and magnetic moments under pressure", "method": {"name": "r²SCAN, from cells of slightly less and more volume with the shape and atoms relaxed, at 0 K", "program": "our DFT code", "known_error": "In our tests of r²SCAN on nine mostly stiff crystals without moments, the gap's dE/d ln V was on average 1.0 eV from the measured one and its dE/dP 7 meV per GPa, though a soft crystal's error per GPa can be many times that, and those tests say nothing of a magnet's slopes; none of those tests used our PAW files with 4f in the core."}, "notes": ["With 4f held in the core, the band edges are those of the other electrons, and the real crystal may have a 4f level between them.", "The remaining notes are on the crystal's structure and ground state.", "Nd is calculated as trivalent, with its 4f electrons held in the core, so their moment and levels are left out. Its PAW file is pslibrary's, regenerated with an added f projector that was set by agreement with VASP.", "r²SCAN can choose the wrong magnetic order, or give one to a crystal that really has none."], "caution": "Some of these results are doubtful; see the notes after them.", "structure": {"cell": {"a": 9.908, "c": 6.2}, "sites": [["Nd", "6c", 0.1545, 0.3762, 0], ["Co", "2a", 0, 0, 0.1854], ["Ga", "2b", "1/3", "2/3", 0.5765], ["S", "2b", "1/3", "2/3", 0.2148], ["S", "6c", 0.0972, 0.2301, 0.4192], ["S", "6c", 0.0922, 0.5697, 0.7244]], "relaxed_in": "r²SCAN", "starting_structure": "a calculated one from the Materials Project"}, "values": {"gap_slope_with_pressure_meV_per_GPa": -48.9, "gap_slope_with_log_volume_eV": 3.04, "least_direct_gap_slope_with_log_volume_eV": 3.04, "log_moment_slope_with_log_volume": -0.02, "hydrostatic_bulk_modulus_GPa": 62.1}, "ground_state": {"method": "r²SCAN", "program": "our DFT code", "energy_above_hull_meV_per_atom": 11, "band_gap_eV": 0.8, "magnetic_order_without_4f_moments": "antiferromagnetic", "kind_of_order_is_decided_in_this_method": false}, "notes_on_the_results": {"notes": ["With 2% less and more volume (steps of 0.02 in ln V), and the shape and atoms relaxed, in the same magnetic order, the pressure changes by +1.29 and −1.19 GPa, which is a bulk modulus of 62.1 GPa. Each 1% of volume changes a by 0.33% and c by 0.34%.", "The r²SCAN gap changes by −62 meV when squeezed and by +60 meV when stretched, so dE/d ln V is 3.04 eV and dE/dP is −48.9 meV per GPa.", "The gap stays direct, so the least direct gap has nearly the same slope.", "The integral of the spin density's size, which is 0.26 μB per atom, changes by +0.03% when squeezed and by −0.04% when stretched, so d ln m/d ln V is −0.02.", "Its elastic constants didn't settle whether the structure is mechanically stable, and these results are for it with its symmetry kept.", "The remaining notes are on the crystal's structure and ground state.", "In its magnetic order, a distortion shifts atoms by up to 0.02 Å, which is averaged out in the structure that is given.", "Without a U, the gap in r²SCAN of a compound with moments on an open d shell can be several times too narrow."]}, "run_times": {"this_property": ["Our DFT code, r²SCAN relaxation in a fixed cell, 7 runs (48 atoms, 40 k-points, spin-polarised): from 2.5 min (4 steps) to 5.1 min (5 steps) on 16 vCPUs (AMD EPYC), summing to 23 min.", "Our DFT code, r²SCAN single point with band energies, 3 runs (48 atoms, 40 k-points, bands at 40 k-points, spin-polarised): 2.8 to 3.4 min each on 16 vCPUs (AMD EPYC), summing to 9.1 min.", "Together these used 8.6 vCPU-hours."]}}